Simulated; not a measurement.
{"formula": "BaCaCdP2", "space_group": "Cmc2_1", "property": "electric field gradients and quadrupole couplings", "method": {"name": "r²SCAN+rVV10", "program": "dft", "known_error": "In our tests on 74 crystals, 83 quadrupole couplings of various elements lay typically 10% from the measured ones, and within 25% four times in five, though small ones can be far off."}, "notes": ["The gradients are for atoms at rest. Vzz is the tensor's principal value of largest size. A coupling is the size of eQVzz/h, for the isotope's tabulated quadrupole moment Q (Stone, IAEA, INDC(NDS)-0833, 2021). A site's number counts its element's sites in the structure's order.", "The remaining notes are on the crystal's structure and ground state.", "The gap in r²SCAN+rVV10 is typically 20 to 30% too narrow, by our tests."], "caution": "Some of these results are doubtful; see the notes after them.", "values": {"sites": {"Ba": {"Vzz_1e21_V_per_m2": 5.61, "asymmetry": 0.93, "Vzz_axis": "at 81° to its shortest bond (to P)", "isotope": "137Ba", "quadrupole_coupling_size_MHz": 32.0, "highest_NQR_line_MHz": 18.2}, "Ca": {"Vzz_1e21_V_per_m2": 1.38, "asymmetry": 0.39, "isotope": "43Ca", "quadrupole_coupling_size_MHz": 1.36, "highest_NQR_line_MHz": 0.288}, "Cd": {"Vzz_1e21_V_per_m2": 6.14, "asymmetry": 0.69}, "P1": {"Vzz_1e21_V_per_m2": -4.93, "asymmetry": 0.34}, "P2": {"Vzz_1e21_V_per_m2": 5.01, "asymmetry": 0.6}}}, "structure": {"cell": {"a": 4.326, "b": 17.38, "c": 6.975}, "sites": [["Ba", "4a", 0, 0.1985, 0], ["Ca", "4a", 0, 0.0276, 0.308], ["Cd", "4a", 0, 0.4055, 0.1407], ["P", "4a", 0, 0.1661, 0.5337], ["P", "4a", 0, 0.4455, 0.5176]], "relaxed_in": "r²SCAN+rVV10", "starting_structure": "a calculated one from the Open Quantum Materials Database"}, "ground_state": {"method": "r²SCAN+rVV10", "program": "dft", "energy_above_hull_meV_per_atom": 0, "magnetic_order": "none"}, "notes_on_the_results": {"notes": ["Where the asymmetry is near 1, Vzz's sign and axis say little."]}, "run_times": {"this_property": ["r²SCAN+rVV10 single point with electric field gradients (10 atoms, 162 k-points): 41 s on 4 vCPUs (Intel Xeon)."]}}